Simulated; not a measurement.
{"formula": "Sc5Pd6Al", "space_group": "Immm", "property": "orbital make-up of the electronic states", "method": {"name": "r²SCAN, with Löwdin's projections of the states", "program": "our DFT code", "known_error": "In our tests on 61 crystals, our DFT code and VASP agreed within 0.05 eV on a centre and 1 point on a share nine times in ten, but another choice of orbitals often changes a share by 10 to 60% of itself, and typically moves a centre by 0.1 eV, or by 0.3 for an early metal's d and 0.7 for a metal's p."}, "notes": ["Our DFT code projects the states on free atoms' orbitals, made orthogonal by Löwdin's method, and our own script averages over energy, so counts and shares are approximate.", "A shell's centre is the mean energy of the middle 80% of its filled states, over all its element's atoms, and its marks are the means around their 10% and 90% points. Its count includes its share of the bonds, so a formally empty shell has one too.", "Energies are from the Fermi level, and states are counted down to −12 eV, or −17 for Sc 3d and Al 3p. A shell may have gaps between its marks, so its centre is a mean and needn't be a level. Weight in a distant band can pull a mark far out, and the centre too.", "Densities of states are of both spins, and are converged to about 5%, except beside narrow peaks and in dips. Those at the Fermi level are averaged over about 0.1 eV, so beside a steep edge they take in its tail.", "The rest of the states lies in shells that aren't named, such as most elements' outer s, or in no orbital, as between the atoms. Most metals' empty p shells aren't projected on, so their neighbours' counts and shares take in part of that weight.", "The d shell of Sc is wide enough to take in part of the neighbours' states, so its weight in the filled states and at the Fermi level can be too high."], "structure": {"cell": {"a": 4.609, "b": 6.499, "c": 13.812}, "sites": [["Sc", "2a", 0, 0, 0], ["Sc", "4i", 0, 0, 0.3366], ["Sc", "4j", 0.5, 0, 0.168], ["Pd", "4h", 0, 0.2473, 0.5], ["Pd", "8l", 0, 0.2549, 0.1624], ["Al", "2d", 0.5, 0, 0.5]], "relaxed_in": "r²SCAN", "starting_structure": "a calculated one from the Alexandria database"}, "values": {"filled_shells": {"Sc 3d": {"electrons_per_atom": 1.7, "centre_eV": -2.55, "lower_mark_eV": -4.7, "upper_mark_eV": -0.3}, "Pd 4d": {"electrons_per_atom": 9.3, "centre_eV": -3.74, "lower_mark_eV": -4.7, "upper_mark_eV": -2.5}, "Al 3p": {"electrons_per_atom": 2.5, "centre_eV": -3.16, "lower_mark_eV": -5.4, "upper_mark_eV": -0.5}}, "states_at_the_fermi_level_per_eV_per_atom": 0.55, "mean_states_per_eV_per_atom_in_ranges_from_the_fermi_level": {"−1.5 to 0 eV": 0.46, "−0.3 to 0 eV": 0.52, "0 to 0.3 eV": 0.6, "0 to 1.5 eV": 0.95}, "shares_at_the_fermi_level_percent": {"Sc 3d": 48, "Pd 4d": 18, "Al 3p": 8, "the rest": 27}, "states_at_the_fermi_level_per_eV_per_atom_of_its_element": {"Sc 3d": 0.63, "Pd 4d": 0.2, "Al 3p": 0.51}}, "ground_state": {"method": "r²SCAN", "program": "our DFT code", "energy_above_hull_meV_per_atom": 24, "magnetic_order": "none"}, "notes_on_the_results": {"notes": ["Within 1.5 eV of the Fermi level the density of states, per eV and atom and averaged over about 0.1 eV, is highest (1.40) at +1.15 eV. Within 1.5 eV of the Fermi level it is lowest (0.29) at the lower end of that range."]}, "run_times": {"this_property": ["Our DFT code, r²SCAN single point with density of states (12 atoms, 8×8×8 k-mesh, 15×15×15 k-mesh for the density of states): 53 s on 16 vCPUs (AMD EPYC)."]}}